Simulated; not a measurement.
{"material": "amorphous Sb₁₇Te₈₃", "nominal_atomic_percent": {"Sb": 17.0, "Te": 83.0}, "how_its_cells_were_made": "A learned potential (a NEP) cooled 6 melts of about 100 atoms (starting temperature 1200 K) at 0.7 to 6.3 K/ps, under 0.3 GPa, and another, PET-MAD, annealed them. VASP, in r²SCAN+rVV10 without spin, then relaxed each glass's atoms and volume at 0 K. The melts were cooled under a load, which was chosen to bring six trial glasses near their measured densities. So fast a quench leaves more disorder than a real glass has, and the composition may really crystallise or unmix.", "remarks": ["Some of these results are doubtful; see the notes after them."], "cell": "Number 4 of 5. One cell's values scatter about the glass's.", "atoms_in_the_cell": {"Sb": 18, "Te": 85}, "structure": {"method": "A learned potential's quench, last relaxed in r²SCAN+rVV10 by our DFT code.", "cubic_cell_side_angstrom": 15.48, "positions_angstrom": {"Sb": [[8.64, 2.25, 0.84], [14.86, 1.12, 10.07], [3.01, 3.49, 9.34], [9.31, 7.62, 13.42], [10.08, 8.76, 2.37], [12.63, 8.74, 7.86], [8.68, 12.33, 11.88], [3.33, 10.25, 12.36], [0.67, 4.95, 6.36], [0.69, 11.26, 9.39], [12.24, 10.49, 12.01], [5.99, 12.66, 5.82], [7.22, 3.62, 5.07], [10.56, 12.17, 4.69], [4.83, 6.04, 6.55], [2.07, 7.45, 9.23], [14.32, 2.79, 3.15], [5.5, 0.58, 3.48]], "Te": [[12.96, 15.31, 2.64], [12.21, 5.54, 8.09], [0.36, 5.37, 3.05], [12.46, 2.46, 6.97], [9.5, 7.59, 10.61], [14.53, 2.45, 13.92], [0.77, 11.75, 12.18], [5.43, 2.19, 12.21], [8.39, 6.71, 7.1], [14.9, 14.72, 0.63], [3.81, 9.84, 3.65], [15.03, 2.02, 5.81], [10.1, 10.3, 13.92], [8.67, 5.08, 1.14], [9.66, 0.65, 12.55], [4.4, 6.11, 13.0], [5.68, 2.05, 9.44], [11.96, 6.45, 13.7], [2.76, 14.19, 10.14], [5.85, 0.24, 6.4], [9.33, 3.05, 7.53], [4.53, 0.58, 0.32], [3.26, 3.44, 6.47], [4.68, 6.07, 9.39], [14.89, 11.34, 2.8], [11.42, 14.36, 9.83], [1.46, 13.51, 3.33], [4.46, 13.25, 12.98], [14.68, 8.83, 9.86], [4.4, 7.28, 2.8], [10.85, 14.2, 14.25], [0.3, 4.82, 9.2], [11.59, 15.24, 5.72], [1.06, 8.66, 15.41], [4.89, 3.81, 3.36], [7.43, 10.15, 1.58], [6.32, 8.65, 7.24], [12.84, 7.57, 2.52], [8.4, 3.59, 10.17], [7.27, 15.03, 15.1], [2.07, 12.47, 5.87], [1.74, 1.71, 1.29], [6.23, 7.75, 0.73], [14.4, 12.05, 0.07], [2.95, 0.07, 4.87], [3.26, 13.38, 15.48], [11.88, 1.56, 11.12], [14.06, 14.11, 9.0], [3.37, 10.24, 15.3], [10.81, 5.05, 10.78], [6.76, 12.3, 14.29], [2.02, 7.6, 12.29], [13.06, 13.12, 12.84], [6.57, 9.85, 4.61], [7.08, 4.21, 13.18], [8.69, 0.27, 7.15], [3.3, 10.12, 9.07], [0.43, 10.17, 6.01], [0.74, 0.68, 12.56], [6.04, 13.29, 3.08], [8.6, 12.64, 6.91], [9.93, 9.4, 5.11], [0.89, 8.97, 2.7], [7.35, 14.56, 10.63], [11.41, 11.25, 1.82], [7.33, 10.16, 10.65], [13.63, 6.95, 5.9], [8.59, 5.99, 4.37], [11.9, 4.7, 1.31], [13.24, 8.28, 15.34], [5.96, 3.96, 0.75], [0.24, 4.86, 14.05], [10.82, 11.41, 9.7], [5.22, 13.23, 9.31], [11.91, 3.92, 4.03], [8.63, 1.57, 3.61], [14.08, 14.21, 4.98], [2.34, 7.38, 6.16], [6.21, 9.1, 13.01], [1.75, 0.75, 8.42], [2.04, 4.38, 1.06], [13.37, 11.23, 6.54], [2.94, 3.64, 12.75], [9.08, 12.83, 2.36], [11.49, 2.05, 0.32]]}}, "density": {"method": "The volume that VASP's r²SCAN+rVV10 gave after the learned potential's quench.", "known_error": "It was about 4% under the measured density in 32 chalcogenide glasses and films.", "g_per_cm3": 5.84}, "thermal_conductivity": {"method": "Calculated by the harmonic theory of Allen and Feldman, in r²SCAN+rVV10 without spin, by our plane-wave PAW DFT code. That relaxed the cell's atoms again at its volume, to 0.003 eV/Å, and found its force constants by perturbation theory, at 300 eV and Γ. They were interpolated to 4×4×4 wavevectors. The long-ranged forces of the Born charges are left out in this cell, where the filled and empty levels at that k-point, which may be a defect's, lie within 0.5 eV, and the levels there are smeared by 0.05 eV. A mode's diffusivity sums its couplings to the others by the heat flux, and we gave that sum's delta function a Gaussian's standard deviation of 0.25 meV, which is four spacings of the lower half of the modes. The modes have Bose–Einstein statistics, and the structure is frozen at every temperature. Anharmonicity, the long free paths of sound waves, any electrons' heat and a film's interfaces are left out.", "known_error": "It usually reads low, and it failed its check on changes. For about 35 chalcogenide glasses and films at room temperature, it gave a median of about 0.75 of the measured value, and 0.6 to 1.15 for eight in ten. Most bulk selenides read about 0.7, as did Ge₂Sb₂Te₅, the best-measured film, while one laboratory's films and two Te-rich glasses mostly read high. It followed the changes among bulk Ge–Ga–Se glasses, but among like tellurides it did worse than assuming none. Other temperatures are unchecked, and many such glasses soften or crystallise below 600 K.", "cautions": ["Some of these results are doubtful; see the notes after them."], "at_300_k_w_per_m_k": 0.145, "along_x_y_and_z_at_300_k_w_per_m_k": [0.151, 0.154, 0.129], "by_temperature_w_per_m_k": {"100 K": 0.137, "150 K": 0.142, "200 K": 0.143, "250 K": 0.144, "300 K": 0.145, "400 K": 0.145, "500 K": 0.145, "600 K": 0.146}, "notes_on_the_results": {"cautions": ["In this cell, some interpolated modes away from Γ are imaginary, and are left out."]}}, "notes_on_the_results": {"remarks": ["3 of the 6 melts showed Bragg peaks at first, and ended amorphous only when cooled again, faster.", "1 of the 6 melts ended with crystallites or stacked layers, and is left out."]}, "run_times": ["r²SCAN+rVV10 relaxation, perturbation theory and Allen–Feldman sums in our DFT code (103 atoms): 3,959 s on 16 vCPUs (AMD EPYC)."]}